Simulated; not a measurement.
{"formula": "Ba2CoMoO6", "space_group": "Fm-3m", "property": "lattice thermal conductivity", "of": {"temperature_K": 300}, "method": {"name": "the phonons' Boltzmann equation with three-phonon, four-phonon and isotope scattering but none by spins, and wave-like tunnelling between branches, on forces from r²SCAN+U", "program": "The DFT code, phono3py 4.13 and FourPhonon 1.3, with our own scripts for the force constants", "known_error": "In our test of r²SCAN near 300 K on 44 crystals that are bonded in three dimensions, it lay typically 13% above single crystals' measured values and 50% above polycrystals', and one in ten was off by a factor of 2. None of those was a metal or a magnet, or held hydrogen."}, "notes": ["The conductivity is a mean over directions, for the perfect lattice as it is at 0 K, whether or not that survives to this temperature.", "The force constants were fitted to the forces in 26 randomly displaced supercells, with Born charges found by perturbation theory with PBEsol+U, on the crystal as relaxed in that, with a U of 3.32 eV on Co and 4.38 eV on Mo.", "The strongest bonds set the cubic forces' share, which says little of a loosely held atom.", "The carriers' medians are weighted by the heat that each mode carries, and that of the free path needn't be the product of the other two. These medians follow whichever modes still carry the heat, so more scattering can raise them.", "Branches are counted from the lowest at each wavevector.", "The phonons' mesh has 729 wavevectors, and a listed mode's share of the heat is that of all its equivalent wavevectors together. The modes nearest Γ also stand for the longer waves that the mesh misses, so their shares, and those of the lowest frequencies, depend on the mesh.", "Tunnelling between branches is in the conductivity, and is left out of the shares of the heat and of the medians.", "The grains' walls are taken to scatter every phonon.", "The heat capacity and the diffusivity too are the vibrations' alone.", "Wavevectors q are in the reciprocal axes of the conventional cell.", "The remaining notes are on the crystal's structure and ground state.", "In our tests on oxides, the gap in r²SCAN with a U missed measured ones by 0.5 eV on average, and was about as often too wide as too narrow.", "r²SCAN+U can choose the wrong magnetic order, or give one to a crystal that really has none."], "structure": {"cell": {"a": 8.104}, "sites": [["Ba", "8c", 0.25, 0.25, 0.25], ["Co", "4a", 0, 0, 0], ["Mo", "4b", 0.5, 0.5, 0.5], ["O", "24e", 0.2623, 0, 0]], "relaxed_in": "r²SCAN+U (U = 2.3 eV on Co and 2.7 eV on Mo)", "starting_structure": "a measured one from the Crystallography Open Database"}, "values": {"conductivity_W_per_m_K": 5.7, "isotopically_pure_conductivity_W_per_m_K": 5.8, "conductivity_in_100_nm_grains_W_per_m_K": 4.1, "frequency_below_which_heat_is_carried_in_100_nm_grains_cm-1": {"50%": 91, "90%": 347}, "percent_of_heat_by_the_lowest_three_branches_in_100_nm_grains": 52, "lattice_thermal_diffusivity_mm2_per_s": 2.3, "isochoric_heat_capacity_MJ_per_m3_K": 2.54, "heat_carriers": {"median_free_path_nm": 26, "median_speed_km_per_s": 2.9, "median_lifetime_ps": 8.4, "percent_of_heat_capacity_that_carries_half_the_heat": 1.1}, "frequency_below_which_heat_is_carried_cm-1": {"50%": 73, "90%": 232}, "percent_of_heat_by_frequency_cm-1": {"0 to 50": 39, "50 to 100": 25, "100 to 150": 9, "150 to 200": 13, "200 to 250": 5, "250 to 300": 1, "300 to 350": 0, "350 to 400": 3, "over 400": 4}, "percent_of_heat_by_branch": {"1": 17, "2": 19, "3": 28, "4": 4, "5": 2, "6": 3, "7 to 30": 27}, "modes_that_carry_the_most_heat": [{"branch": 3, "at": "q = (1/9, 1/9, 1/9)", "equivalent_wavevectors": 8, "frequency_cm-1": 48, "speed_km_per_s": 5.9, "lifetime_ps": 34, "percent_of_heat": 13.7}, {"branch": 3, "at": "q = (1/3, 1/9, 1/9)", "equivalent_wavevectors": 24, "frequency_cm-1": 84, "speed_km_per_s": 4.7, "lifetime_ps": 9.3, "percent_of_heat": 5.0}, {"branch": 1, "at": "q = (2/9, 0, 0)", "equivalent_wavevectors": 6, "frequency_cm-1": 32, "speed_km_per_s": 3.4, "lifetime_ps": 40, "percent_of_heat": 3.6}, {"branch": 2, "at": "q = (2/9, 0, 0)", "equivalent_wavevectors": 6, "frequency_cm-1": 32, "speed_km_per_s": 3.4, "lifetime_ps": 40, "percent_of_heat": 3.6}, {"branch": 3, "at": "q = (2/9, 2/9, 0)", "equivalent_wavevectors": 12, "frequency_cm-1": 74, "speed_km_per_s": 5.1, "lifetime_ps": 10, "percent_of_heat": 3.5}, {"branch": 2, "at": "q = (2/9, 2/9, 0)", "equivalent_wavevectors": 12, "frequency_cm-1": 45, "speed_km_per_s": 3.2, "lifetime_ps": 25, "percent_of_heat": 3.4}, {"branch": 3, "at": "q = (2/9, 0, 0)", "equivalent_wavevectors": 6, "frequency_cm-1": 50, "speed_km_per_s": 5.2, "lifetime_ps": 14, "percent_of_heat": 3.0}, {"branch": 2, "at": "q = (1/3, 1/9, 1/9)", "equivalent_wavevectors": 24, "frequency_cm-1": 50, "speed_km_per_s": 2.9, "lifetime_ps": 15, "percent_of_heat": 3.0}], "heat_capacity_weighted_anharmonic_linewidth_percent_of_frequency": 1.8, "cubic_forces_at_classical_thermal_displacements_percent_of_harmonic": 16, "four_phonon_percent_of_heat_carrying_phonons_scattering": 8, "tunnelling_percent_of_conductivity": 6}, "ground_state": {"method": "r²SCAN+U", "program": "dft", "energy_above_hull_meV_per_atom": 0, "magnetic_order": "antiferromagnetic"}, "notes_on_the_results": {"notes": ["The forces are those of the antiferromagnetic state that was calculated, at 0 K. Its spins or orbitals then have less symmetry than the crystal, so the fit averages the force constants over their domains, and misses the harmonic forces by 2.8%. Heat that the spins carry is left out, and so is their scattering of phonons. That scattering would lower the lattice's part, above all where the spins are disordered. In our test at 300 K, MnF₂, MnO and MnTe, and NiO and Fe₂O₃ with a U, came out at 0.7 to 1.4 times their measured conductivities, but Cr₂O₃ at 3.4 times.", "The conductivity would be 9% higher without four-phonon scattering, and unchanged in the relaxation-time approximation.", "Our own correction for the longest sound waves, which phono3py's mesh samples poorly, gives 14% of the conductivity.", "Tunnelling isn't calculated again for the mean values without four-phonon scattering, with one isotope of each element and in grains, but is held at 0.33 W/(m K).", "By the fitted force constants, the lowest optical mode at Γ is 120 cm⁻¹, with 100% of its kinetic energy on Ba; and the lowest mode of the waves that double the cell, at L, is 82 cm⁻¹, moving the atoms mostly across the wavevector, with 75% of its kinetic energy on Ba and 16% on Mo.", "A separate calculation of its harmonic spectrum, by frozen waves, found no imaginary mode at its own wavevectors."]}, "run_times": {"this_property": ["Drawing of randomly displaced supercells: 1 s on 4 vCPUs (Intel Xeon).", "r²SCAN+U single point, 30 runs (spin-polarised): from 39 s (60 atoms, 2×2×2 k-mesh) to 6.9 min (100 atoms, 2×2×2 k-mesh) on 16 vCPUs, summing to 65 min.", "PBEsol+U single point, 4 runs (20 atoms, spin-polarised): from 11 s (24 k-points, light settings) to 22 s (32 k-points) on 4 vCPUs (AMD EPYC), summing to 68 s.", "PBEsol+U search for the lowest filling of the orbitals, 2 runs (20 atoms, 15 k-points, spin-polarised, light settings): 5 to 76 s each on 4 vCPUs (AMD EPYC).", "PBEsol+U relaxation, 2 runs (20 atoms, spin-polarised): 14 s (32 k-points, 7 steps) and 20 s (160 k-points, 2 steps) on 16 vCPUs (AMD EPYC).", "PBEsol+U single point with band energies, 3 runs (20 atoms, 160 k-points, spin-polarised): from 14 s (bands at 17 k-points) to 29 s (bands at 91 k-points) on 16 vCPUs (AMD EPYC), summing to 68 s.", "PBEsol+U DFPT permittivity and Born charges with their ground state (20 atoms, 64 k-points, 128-point k-mesh for the field's response in a reduced basis, spin-polarised): 3.5 min on 16 vCPUs (AMD EPYC).", "phono3py and FourPhonon, phonon Boltzmann transport with three-phonon scattering and randomly sampled four-phonon processes, after a fit of force constants to given forces (10 atoms, 729 three-phonon q-points): 43 s on 16 vCPUs (Intel Xeon).", "Together these used 19 vCPU-hours."]}}